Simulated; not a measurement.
{"formula": "ScTi2AuN", "space_group": "P4/mmm", "property": "orbital make-up of the electronic states", "method": {"name": "r²SCAN, with Löwdin's projections of the states", "program": "our DFT code", "known_error": "In our tests on 61 crystals, our DFT code and VASP agreed within 0.05 eV on a centre and 1 point on a share nine times in ten, but another choice of orbitals often changes a share by 10 to 60% of itself, and typically moves a centre by 0.1 eV, or by 0.3 for an early metal's d and 0.7 for a metal's p."}, "notes": ["Our DFT code projects the states on free atoms' orbitals, made orthogonal by Löwdin's method, and our own script averages over energy, so counts and shares are approximate.", "A shell's centre is the mean energy of the middle 80% of its filled states, over all its element's atoms, and its marks are the means around their 10% and 90% points. Its count includes its share of the bonds, so a formally empty shell has one too.", "What a shell has below the lowest energy that is counted, as in the 2s bands of N, O and F, is left out, so its count can be short.", "Energies are from the Fermi level, and states are counted down to −12 eV. A shell may have gaps between its marks, so its centre is a mean and needn't be a level. Weight in a distant band can pull a mark far out, and the centre too.", "Densities of states are of both spins, and are converged to about 5%, except beside narrow peaks and in dips. Those at the Fermi level are averaged over about 0.1 eV, so beside a steep edge they take in its tail.", "The rest of the states lies in shells that aren't named, such as most elements' outer s, or in no orbital, as between the atoms. Most metals' empty p shells aren't projected on, so their neighbours' counts and shares take in part of that weight.", "The d shell of Sc is wide enough to take in part of the neighbours' states, so its weight in the filled states and at the Fermi level can be too high.", "These states are calculated without spin–orbit coupling, which would split Au 5d."], "caution": "The crystal's structure or ground state is in some doubt; see the notes after the results.", "structure": {"cell": {"a": 4.127, "c": 4.353}, "sites": [["Sc", "1a", 0, 0, 0], ["Ti", "2e", 0, 0.5, 0.5], ["Au", "1c", 0.5, 0.5, 0], ["N", "1b", 0, 0, 0.5]], "relaxed_in": "r²SCAN", "starting_structure": "a calculated one from the Alexandria database"}, "values": {"filled_shells": {"Sc 3d": {"electrons_per_atom": 1.8, "centre_eV": -2.5, "lower_mark_eV": -5.8, "upper_mark_eV": -0.5}, "Ti 3d": {"electrons_per_atom": 2.8, "centre_eV": -2.04, "lower_mark_eV": -5.6, "upper_mark_eV": -0.4}, "Au 5d": {"electrons_per_atom": 9.5, "centre_eV": -5.06, "lower_mark_eV": -5.6, "upper_mark_eV": -4.3}, "N 2p": {"electrons_per_atom": 4.2, "centre_eV": -5.06, "lower_mark_eV": -6.5, "upper_mark_eV": -3.9}}, "states_at_the_fermi_level_per_eV_per_atom": 0.28, "mean_states_per_eV_per_atom_in_ranges_from_the_fermi_level": {"−1.5 to 0 eV": 0.72, "−0.3 to 0 eV": 0.35, "0 to 0.3 eV": 0.47, "0 to 1.5 eV": 0.89}, "shares_at_the_fermi_level_percent": {"Ti 3d": 76, "Sc 3d": 16, "Au 5d": 4, "N 2p": 2, "the rest": 2}, "states_at_the_fermi_level_per_eV_per_atom_of_its_element": {"Sc 3d": 0.22, "Ti 3d": 0.54, "Au 5d": 0.059, "N 2p": 0.024}}, "ground_state": {"method": "r²SCAN", "program": "our DFT code", "energy_above_hull_meV_per_atom": 35, "magnetic_order": "antiferromagnetic", "kind_of_order_is_decided_in_this_method": false}, "notes_on_the_results": {"notes": ["Within 1.5 eV of the Fermi level the density of states, per eV and atom and averaged over about 0.1 eV, is highest (1.27) at −0.70 eV. It stays above half of that from −1.23 to −0.43 eV. Within 1.5 eV of the Fermi level it is lowest (0.28) at −0.05 eV.", "The remaining notes are on the crystal's structure and ground state.", "The magnetic order is undecided, since the lowest states are too close to rank with confidence. Only some starts reach its moments, and DFT often gives such a metal moments that the real one lacks, so this one's may not be real.", "In its magnetic order, a distortion strains the crystal by up to 0.4%, which is averaged out in the structure that is given."]}, "run_times": {"this_property": ["Our DFT code, r²SCAN single point with density of states (10 atoms, 288 k-points, 1,980-point k-mesh for the density of states, spin-polarised): 69 s on 16 vCPUs (AMD EPYC)."]}}